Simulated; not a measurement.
{"formula": "YB2C2", "space_group": "P4/mbm", "property": "surface energy and work function", "of": {"face": "(0 0 1)", "termination": "half a plane of Y, with B2C2 at 1.79 Å beneath it as cut"}, "method": {"name": "r²SCAN on a slab", "program": "dft", "known_error": "In our r²SCAN tests, work functions were 0.2 eV too low on average and up to 0.7 (37 faces of 16 crystals), and five elements' mean surface energies within 21% of measurement; compounds' are untested."}, "notes": ["The surface stress is rough: in our test on one face of a metal, it went from 0.8 to 1.9 N/m with the mesh and the thickness.", "The cut leaves half of one plane on each side, and a face that ends in a whole plane can have very different values.", "The cut breaks 28.1 Y–B (2.74 Å) and 28.1 Y–C (2.68 Å) bonds per nm², for the two new faces together.", "The slab is bare and stoichiometric. A learned potential (PET-OMat) chose its cut and starting positions, from which r²SCAN relaxed it. A reconstruction may have been missed, and no other thickness was tried."], "structure": {"cell": {"a": 5.336, "c": 3.578}, "sites": [["Y", "2a", 0, 0, 0], ["B", "4h", 0.1366, 0.6366, 0.5], ["C", "4h", 0.338, 0.838, 0.5]], "relaxed_in": "r²SCAN", "starting_structure": "a calculated one from the Materials Project", "slab": {"atoms": 60, "thickness_A": 10.7, "surface_cell": {"a": 7.55, "b": 7.55, "gamma": 90.0}}}, "values": {"surface_energy_J_per_m2": 1.77, "work_function_eV": 3.29, "tensile_surface_stress_averaged_over_directions_N_per_m": 1.4, "outer_atoms_move_out_from_slab_middle_A": {"Y": -0.15}}, "ground_state": {"method": "r²SCAN", "program": "dft", "energy_above_hull_meV_per_atom": 0, "magnetic_order": "none"}, "notes_on_the_results": {"notes": ["Another cut of this face gives 1.81 J/m², as the mean of its two sides."]}, "run_times": {"this_property": ["The learned potential PET-OMat, first guess at the structure, which DFT may not use (10 atoms): 9 s on 4 vCPUs (Intel Xeon).", "The learned potential PET-OMat, screening and relaxations of candidate slabs, 3 runs (at most 112 atoms): from 70 s (1 face) to 4.0 min (12 faces) on 16 vCPUs, summing to 8.5 min.", "r²SCAN relaxation in a fixed cell, 6 runs (cell with vacuum): from 18 s (30 atoms, 49 k-points, 5 steps) to 90 s (80 atoms, 24 k-points, 8 steps) on 16 vCPUs (AMD EPYC), summing to 5.3 min.", "r²SCAN single point, 12 runs: from 9 s (10 atoms, 2,299 k-points) to 97 s (80 atoms, 54 k-points, cell with vacuum) on 16 vCPUs (AMD EPYC), summing to 7.8 min.", "Together these used 5.8 vCPU-hours.", "These runs were for 6 cuts of its faces together."]}}